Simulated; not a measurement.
{"material": "Hf0.5Zr0.5O2 with Ba on 3.12% of the cation sites and compensating vacancies on 1.56% of the O sites, as a (001) film at -2% biaxial strain", "series": ["Hf0.5Zr0.5O2 with 1 X on cation sites and 1 anion vacancy, in a cell of 32 formula units, as a (001) film at -2% strain: the element X changes", "Hf0.5Zr0.5O2 with 1 Ba on cation sites and 1 anion vacancy, in a cell of 32 formula units, as a (001) film: the strain changes", "Fluorite oxides with 1 Ba on cation sites and 1 anion vacancy, in a cell of 32 formula units, as a (001) film at -2% strain: the host changes", "Hf0.5Zr0.5O2 with n Ba on cation sites and n anion vacancies, in a cell of 32 formula units, as a (001) film at -2% strain: the number n changes"], "method": "Plane-wave PAW DFT in our DFT code, with static nuclei, in a neutral periodic cell of 32 formula units, Zr16Hf15BaO63. Structures were searched with the learned potential PET-MAD, which also proposed the steps, and relaxed on r²SCAN+rVV10's forces at the k-point (¼, ¼, ¼). Values in r²SCAN, PBEsol and LDA are each relaxed again in that functional, on its own lattice, and HSE06's are single points on the r²SCAN+rVV10 structures. Energies, gaps and charges are taken on four k-points that include Γ, after a search for lower electronic states, which also tries spin in the main method, and in the others if the gap is narrow. A gap is between the last filled and the first empty level there, a defect's included. The smooth cutoff is centred at 570 eV, or 510 eV in HSE06. The film is a bulk cell with no surfaces, whose plane is held at this strain from the same composition's stress-free polar phase (positive is tensile). It can stretch and shear out of that plane. The polar phase's long axis is a, its polar and spacer layers alternate along b, and its polar axis is c. Space groups are those of the pure oxides. Each phase was tested for a plateau by relaxing its atoms further, towards 0.001 eV/Å, and then its cell if they moved, and any fall of over 0.5 meV per formula unit was kept. The cations are in one fixed quasi-random arrangement. Coordinations are Hoppe's effective ones, with their weighted bond lengths. PET-MAD tried each compensating vacancy or guest anion on each site in turn, separately in each stress-free phase. The search for the tetragonal phase leans against forms in which Hf and Zr lose their eighth bond, and of two searches for a sevenfold phase, one that keeps it whole is preferred to one that half collapses. Each rival phase is clamped to the same plane, in the lowest of the orientations that fit it best. The polar phase has the film's named orientation, and is listed again in its own lowest one, which is the fair match for its rivals. Lattices are in the first one's axes. The orientations that are tried follow the pure phase's shape and symmetry, so with dopants or vacancies an untried one can lie lower. The other methods keep the main one's orientations, which needn't be their lowest, as the functionals differ in how far they favour a denser one. A phase that wasn't found may last in an orientation that fits less well. Two cells' levels are lined up by the mean electrostatic potential at their O atoms. There is no vibrational, surface or interface energy.", "known_errors": ["The checks against measurements give mean differences, for r²SCAN+rVV10 unless another method is named. Our marks were set beforehand. A value's is in brackets, and changes between compositions or stresses have to be within 50% of their size, with 80% going the right way.", "The polar phase's lattice constants, against measured ones of HfO2 with Ce, Y or Zr and of ZrO2: 0.6% off on 16 values (mark 1%). This met our marks.", "The HSE06 gap, against a film of Hf0.5Zr0.5O2: 6% too high on 1 value (mark 10%). This met our marks.", "The tetragonal phase's energy over the monoclinic's at 0 K, against the heats of that change in hot HfO2 and ZrO2: 28% too high on 2 values (mark 30%); the change is 98% off. This missed our marks.", "Whether the dopants with which one lab found a high remanent polarisation (Y, La, Sr, Ba, Nd, Sm and Er) favour polar over monoclinic HfO2, at 6.25%, more than those with a low one (Al, Ga, In, Mg, Co and Ni): 42 of 42 pairs go the right way. This met our marks. The order within either group wasn't tested.", "Which way HfO2's phases move with more Y, Sr, Ba, Mg or Ce, against experiment: 5 of 6 go the right way. This met our marks. The wrong one is Mg's.", "Other dopants weren't checked, nor the effects of vacancies or strain.", "VASP's r²SCAN+rVV10 differs by 6% on 23 energies (of 36 meV per formula unit on average).", "In undoped crystals, on 33 energies (of 47 meV per formula unit on average), the differences from the RPA are 6% for r²SCAN+rVV10, 33% for r²SCAN, 13% for PBEsol, 35% for LDA and 50% for HSE06.", "A doped cell's stress-free phases are searched twice, the second time harder. So a lower form may remain.", "Another quasi-random arrangement of the dopants changed 84 energies between phases by 24% on average, and 28 meV per formula unit at most."], "doubts": ["Some of these results are doubtful; see the notes after them."], "energy_over_the_polar_phase_meV_per_formula_unit": {"monoclinic (P2₁/c)": {"r²SCAN+rVV10": -15.4, "r²SCAN": -29.6, "PBEsol": -29.4, "LDA": -17.1, "HSE06": -35.9, "methods_agree_on_the_sign": "yes"}, "antipolar orthorhombic (Pbca)": {"r²SCAN+rVV10": -46.2, "r²SCAN": -42.5, "PBEsol": -42.7, "LDA": -45.2, "HSE06": -45.6, "methods_agree_on_the_sign": "yes"}, "tetragonal (P4₂/nmc)": {"r²SCAN+rVV10": 42.2, "r²SCAN": 43.7, "PBEsol": 35.0, "LDA": 25.0, "HSE06": 36.8, "methods_agree_on_the_sign": "yes"}, "best-oriented polar": {"r²SCAN+rVV10": -22.7, "r²SCAN": -21.7, "PBEsol": -22.2, "LDA": -23.4, "HSE06": -26.4, "methods_agree_on_the_sign": "yes"}}, "lowest_of_these": {"r²SCAN+rVV10": "antipolar", "r²SCAN": "antipolar", "PBEsol": "antipolar", "LDA": "antipolar", "HSE06": "antipolar"}, "changes": {"from": "Hf0.5Zr0.5O2 with Ba on 3.12% of the cation sites and compensating vacancies on 1.56% of the O sites, as a (001) film at 0% biaxial strain", "the monoclinic (P2₁/c) phase's energy over that of the polar phase in the film's named orientation, in meV per formula unit": {"r²SCAN+rVV10": 4.0, "r²SCAN": 2.6, "PBEsol": 4.9, "LDA": 6.4, "HSE06": 3.5, "methods_agree_on_the_sign": "yes"}, "the antipolar orthorhombic (Pbca) phase's energy over that of the polar phase in the film's named orientation, in meV per formula unit": {"r²SCAN+rVV10": -30.1, "r²SCAN": -29.1, "PBEsol": -29.3, "LDA": -30.7, "HSE06": -33.3, "methods_agree_on_the_sign": "yes"}, "the tetragonal (P4₂/nmc) phase's energy over that of the polar phase in the film's named orientation, in meV per formula unit": {"methods_agree_on_the_sign": "yes", "note": "In the other case the tetragonal cell has lost many of its eighth bonds."}, "the best-oriented polar phase's energy over that of the polar phase in the film's named orientation, in meV per formula unit": {"r²SCAN+rVV10": -22.7, "r²SCAN": -21.7, "PBEsol": -22.2, "LDA": -23.4, "HSE06": -26.4, "methods_agree_on_the_sign": "yes"}, "the polar phase's gap, in eV": {"r²SCAN+rVV10": 0.07, "r²SCAN": 0.07, "PBEsol": 0.06, "LDA": 0.05, "HSE06": 0.07, "methods_agree_on_the_sign": "yes"}, "the polar phase's last filled and first empty levels, in eV": {"HSE06": [0.07, 0.15]}}, "phases": {"polar orthorhombic (Pca2₁)": {"search": "PET-MAD relaxed 17 starts, of which 17 kept this phase, and r²SCAN+rVV10 refined 1.", "r²SCAN+rVV10": {"a_b_c_A": [5.167, 4.942, 5.158], "angles_deg": [90.0, 90.3, 90.0], "volume_per_cation_site_A3": 32.93, "by_element": {"Ba": {"coordination": 6.9, "bond_A": 2.581, "bader_charge_e": 1.52}, "Hf": {"coordination": 6.7, "bond_A": 2.114, "bader_charge_e": 2.72}, "Zr": {"coordination": 6.6, "bond_A": 2.129, "bader_charge_e": 2.68}, "O": {"coordination": 3.3, "bond_A": 2.121, "bader_charge_e": -1.35}}, "mean_anion_shifts_from_fluorite_A": {"tetragonal_along_a": 0.342, "polar_along_c": 0.307, "antipolar_along_c": 0.306}, "mean_stress_in_the_plane_GPa": -9.3, "rms_shift_from_the_pure_phase_A": 0.14}, "r²SCAN": {"a_b_c_A": [5.183, 4.953, 5.173], "angles_deg": [90.0, 90.3, 90.0]}, "PBEsol": {"a_b_c_A": [5.157, 4.936, 5.154], "angles_deg": [90.0, 90.3, 90.0]}, "LDA": {"a_b_c_A": [5.113, 4.899, 5.113], "angles_deg": [90.0, 90.3, 90.0]}, "gap_eV": {"r²SCAN+rVV10": 4.39, "r²SCAN": 4.4, "PBEsol": 3.85, "LDA": 3.85, "HSE06": 5.48}, "lowest_sites_found": [{"what": "anion vacancy", "bonded_sites": ["Ba", "Hf", "Zr"], "nearest_dopant_A": 2.0}]}, "monoclinic (P2₁/c)": {"search": "PET-MAD relaxed 18 starts, of which 18 kept this phase, and r²SCAN+rVV10 refined 2.", "r²SCAN+rVV10": {"a_b_c_A": [5.167, 4.942, 5.353], "angles_deg": [97.6, 90.1, 90.0], "volume_per_cation_site_A3": 33.87, "by_element": {"Ba": {"coordination": 5.8, "bond_A": 2.54, "bader_charge_e": 1.52}, "Hf": {"coordination": 6.6, "bond_A": 2.108, "bader_charge_e": 2.71}, "Zr": {"coordination": 6.5, "bond_A": 2.121, "bader_charge_e": 2.67}, "O": {"coordination": 3.3, "bond_A": 2.115, "bader_charge_e": -1.35}}, "mean_stress_in_the_plane_GPa": -9.1}, "r²SCAN": {"a_b_c_A": [5.183, 4.953, 5.385], "angles_deg": [97.8, 90.1, 90.0]}, "PBEsol": {"a_b_c_A": [5.157, 4.936, 5.364], "angles_deg": [98.0, 90.1, 90.0]}, "LDA": {"a_b_c_A": [5.113, 4.899, 5.313], "angles_deg": [98.0, 90.1, 90.0]}, "gap_eV": {"r²SCAN+rVV10": 4.28, "r²SCAN": 4.3, "PBEsol": 3.73, "LDA": 3.71, "HSE06": 5.37}, "last_filled_and_first_empty_levels'_shifts_from_the_polar_phase_eV": {"HSE06": [-0.02, -0.14]}, "lowest_sites_found": [{"what": "anion vacancy", "bonded_sites": ["Ba", "Hf", "Zr"], "nearest_dopant_A": 2.0}]}, "antipolar orthorhombic (Pbca)": {"search": "PET-MAD relaxed 17 starts, of which 17 kept this phase, and r²SCAN+rVV10 refined 1.", "r²SCAN+rVV10": {"a_b_c_A": [5.167, 4.942, 5.272], "angles_deg": [89.8, 89.9, 90.0], "volume_per_cation_site_A3": 33.65, "by_element": {"Ba": {"coordination": 7.2, "bond_A": 2.623, "bader_charge_e": 1.54}, "Hf": {"coordination": 6.7, "bond_A": 2.128, "bader_charge_e": 2.72}, "Zr": {"coordination": 6.6, "bond_A": 2.146, "bader_charge_e": 2.68}, "O": {"coordination": 3.3, "bond_A": 2.136, "bader_charge_e": -1.35}}, "mean_stress_in_the_plane_GPa": 0.1}, "r²SCAN": {"a_b_c_A": [5.183, 4.953, 5.285], "angles_deg": [89.8, 89.9, 90.0]}, "PBEsol": {"a_b_c_A": [5.157, 4.936, 5.265], "angles_deg": [89.8, 89.9, 90.0]}, "LDA": {"a_b_c_A": [5.113, 4.899, 5.223], "angles_deg": [89.8, 89.8, 90.0]}, "gap_eV": {"r²SCAN+rVV10": 4.41, "r²SCAN": 4.42, "PBEsol": 3.87, "LDA": 3.86, "HSE06": 5.53}, "last_filled_and_first_empty_levels'_shifts_from_the_polar_phase_eV": {"HSE06": [-0.18, -0.13]}, "lowest_sites_found": [{"what": "anion vacancy", "bonded_sites": ["Ba", "Hf", "Hf"], "nearest_dopant_A": 2.0}]}, "tetragonal (P4₂/nmc)": {"search": "PET-MAD relaxed 19 starts, of which 18 kept this phase, and r²SCAN+rVV10 refined 4.", "r²SCAN+rVV10": {"a_b_c_A": [5.167, 4.942, 5.196], "angles_deg": [89.7, 90.6, 90.0], "volume_per_cation_site_A3": 33.16, "by_element": {"Ba": {"coordination": 8.4, "bond_A": 2.61, "bader_charge_e": 1.54}, "Hf": {"coordination": 6.6, "bond_A": 2.119, "bader_charge_e": 2.72}, "Zr": {"coordination": 6.8, "bond_A": 2.148, "bader_charge_e": 2.69}, "O": {"coordination": 3.4, "bond_A": 2.137, "bader_charge_e": -1.36}}, "mean_stress_in_the_plane_GPa": -6.1, "rms_shift_from_the_pure_phase_A": 0.33, "share_of_Hf_and_Zr_with_eight_bonds_of_those_that_vacancies_allow": 0.52}, "r²SCAN": {"a_b_c_A": [5.183, 4.953, 5.232], "angles_deg": [89.6, 90.6, 90.0]}, "PBEsol": {"a_b_c_A": [5.157, 4.936, 5.187], "angles_deg": [89.7, 90.7, 90.0]}, "LDA": {"a_b_c_A": [5.113, 4.899, 5.129], "angles_deg": [89.9, 90.6, 90.0]}, "gap_eV": {"r²SCAN+rVV10": 4.3, "r²SCAN": 4.33, "PBEsol": 3.78, "LDA": 3.77, "HSE06": 5.45}, "last_filled_and_first_empty_levels'_shifts_from_the_polar_phase_eV": {"HSE06": [0.01, -0.02]}, "lowest_sites_found": [{"what": "anion vacancy", "bonded_sites": ["Ba", "Hf", "Hf", "Hf"], "nearest_dopant_A": 2.1}]}, "best-oriented polar": {"search": "PET-MAD relaxed 18 starts, of which 18 kept this phase, and r²SCAN+rVV10 refined 1.", "r²SCAN+rVV10": {"a_b_c_A": [5.167, 4.942, 5.289], "angles_deg": [89.9, 90.3, 90.0], "volume_per_cation_site_A3": 33.76, "by_element": {"Ba": {"coordination": 6.8, "bond_A": 2.598, "bader_charge_e": 1.53}, "Hf": {"coordination": 6.6, "bond_A": 2.128, "bader_charge_e": 2.72}, "Zr": {"coordination": 6.6, "bond_A": 2.142, "bader_charge_e": 2.68}, "O": {"coordination": 3.3, "bond_A": 2.134, "bader_charge_e": -1.35}}, "mean_stress_in_the_plane_GPa": -0.6}, "r²SCAN": {"a_b_c_A": [5.183, 4.953, 5.306], "angles_deg": [89.9, 90.3, 90.0]}, "PBEsol": {"a_b_c_A": [5.157, 4.936, 5.281], "angles_deg": [89.9, 90.3, 90.0]}, "LDA": {"a_b_c_A": [5.113, 4.899, 5.236], "angles_deg": [89.9, 90.3, 90.0]}, "gap_eV": {"r²SCAN+rVV10": 4.36, "r²SCAN": 4.37, "PBEsol": 3.83, "LDA": 3.82, "HSE06": 5.45}, "last_filled_and_first_empty_levels'_shifts_from_the_polar_phase_eV": {"HSE06": [-0.07, -0.1]}}, "non-polar orthorhombic (Pbcn)": {"not_found": "It wasn't found without stress, so it wasn't tried as a film."}}, "r²SCAN+rVV10_structure_of_the_polar_phase": {"cell_A": [[10.333, 0.0, 0.0], [0.0, 9.883, 0.0], [-0.05, -0.006, 10.317]], "fractional_positions": {"Ba": "0.9926 0.9614 0.9919", "Hf": "0.0205 0.0123 0.4965; 0.9857 0.2418 0.7478; 0.0191 0.5070 0.4985; 0.9832 0.7394 0.2619; 0.2681 0.2423 0.4992; 0.2723 0.7433 0.5021; 0.4822 0.2425 0.2493; 0.4846 0.2421 0.7502; 0.5116 0.5061 0.0020; 0.5183 0.5100 0.5026; 0.4819 0.7427 0.2536; 0.7359 0.0163 0.7457; 0.7679 0.2441 0.9992; 0.7704 0.2415 0.4985; 0.7458 0.7364 0.0136", "Zr": "0.9874 0.2398 0.2454; 0.0150 0.5196 0.0008; 0.9891 0.7361 0.7299; 0.2336 0.0134 0.2531; 0.2365 0.0141 0.7480; 0.2602 0.2376 0.9981; 0.2341 0.5126 0.2492; 0.2358 0.5090 0.7518; 0.2731 0.7435 0.9995; 0.5182 0.0140 0.9998; 0.5188 0.0140 0.4989; 0.4876 0.7425 0.7508; 0.7357 0.0165 0.2473; 0.7336 0.5066 0.2544; 0.7374 0.5078 0.7560; 0.7638 0.7437 0.5041", "O": "0.1329 0.1474 0.1280; 0.1229 0.1533 0.3767; 0.1300 0.1507 0.6203; 0.1263 0.1604 0.8659; 0.0644 0.4198 0.1808; 0.1861 0.4140 0.4327; 0.0662 0.4163 0.6810; 0.1855 0.4221 0.9384; 0.1261 0.6634 0.1254; 0.1222 0.6489 0.3778; 0.1357 0.6470 0.6212; 0.1153 0.6588 0.8734; 0.0621 0.9183 0.2356; 0.1951 0.9211 0.4543; 0.0617 0.9187 0.6946; 0.2118 0.9121 0.9254; 0.3833 0.1054 0.1228; 0.3719 0.1069 0.3747; 0.3839 0.1079 0.6237; 0.3740 0.1049 0.8726; 0.3147 0.3399 0.1856; 0.4365 0.3405 0.4335; 0.3167 0.3405 0.6814; 0.4326 0.3396 0.9297; 0.3810 0.6037 0.1274; 0.3711 0.6052 0.3766; 0.3843 0.6043 0.6254; 0.3700 0.6054 0.8757; 0.3173 0.8409 0.1850; 0.4391 0.8405 0.4318; 0.3193 0.8381 0.6834; 0.4537 0.8343 0.9386; 0.6289 0.1527 0.1233; 0.6218 0.1511 0.3729; 0.6326 0.1524 0.6235; 0.6187 0.1478 0.8742; 0.5641 0.4118 0.1825; 0.6848 0.4129 0.4344; 0.5681 0.4151 0.6867; 0.6840 0.4171 0.9370; 0.6241 0.6446 0.1327; 0.6178 0.6493 0.3796; 0.6349 0.6466 0.6310; 0.6164 0.6439 0.8808; 0.5720 0.9094 0.1798; 0.6893 0.9161 0.4327; 0.5681 0.9154 0.6827; 0.7108 0.9169 0.9335; 0.8722 0.1155 0.1282; 0.8737 0.1035 0.3749; 0.8829 0.1037 0.6206; 0.8602 0.1256 0.8628; 0.8185 0.3462 0.1775; 0.9344 0.3410 0.4284; 0.8162 0.3421 0.6749; 0.9275 0.3599 0.9187; 0.8752 0.6083 0.1261; 0.8691 0.6054 0.3777; 0.8817 0.5986 0.6246; 0.8713 0.6483 0.8816; 0.8235 0.8445 0.1757; 0.9402 0.8308 0.4524; 0.8176 0.8410 0.6883"}}, "notes_on_the_results": {"doubts": ["The cell that is listed as tetragonal is so only on average. It has distorted with the cell's own period, and only 52% of the Hf and Zr that could have eight bonds keep them. An undistorted tetragonal phase would lie higher."]}, "run_times": ["one phase's search with PET-MAD, and its r²SCAN+rVV10 relaxations in our DFT code, 5 runs (95 atoms): 437 to 1,236 s each on 4 vCPUs (AMD EPYC).", "one phase's search with PET-MAD, and its r²SCAN+rVV10 relaxations in our DFT code, 5 runs (95 atoms): 582 to 2,456 s each on 8 vCPUs (AMD EPYC).", "tighter r²SCAN+rVV10 relaxations of the phases in our DFT code, 6 runs (95 atoms): 62 to 114 s each on 8 vCPUs (AMD EPYC 9755, Intel Xeon).", "one phase's r²SCAN+rVV10 relaxations in our DFT code as a clamped film, with starts and steps from PET-MAD, 5 runs (95 atoms): 175 to 872 s each on 8 vCPUs (AMD EPYC 9755, Intel Xeon).", "r²SCAN+rVV10 single points in our DFT code, with a search for lower electronic states and Bader charges (95 atoms): 2,993 s on 8 vCPUs (AMD EPYC 9755).", "the phases, bands and saddle relaxed again in r²SCAN, in our DFT code, with steps from PET-MAD (95 atoms): 2,204 s on 8 vCPUs (AMD EPYC 9755).", "tighter r²SCAN relaxations of the phases in our DFT code (95 atoms): 383 s on 8 vCPUs (AMD EPYC 9755).", "r²SCAN single points in our DFT code, with a search for lower electronic states (95 atoms): 997 s on 8 vCPUs (AMD EPYC 9755).", "the phases, bands and saddle relaxed again in PBEsol, in our DFT code, with steps from PET-MAD (95 atoms): 1,879 s on 8 vCPUs (AMD EPYC 9755).", "tighter PBEsol relaxations of the phases in our DFT code (95 atoms): 248 s on 8 vCPUs (Intel Xeon 6975P-C).", "PBEsol single points in our DFT code, with a search for lower electronic states (95 atoms): 194 s on 8 vCPUs (AMD EPYC 9755).", "the phases, bands and saddle relaxed again in LDA, in our DFT code, with steps from PET-MAD (95 atoms): 1,131 s on 8 vCPUs (AMD EPYC 9755).", "tighter LDA relaxations of the phases in our DFT code (95 atoms): 195 s on 8 vCPUs (AMD EPYC 9755).", "LDA single points in our DFT code, with a search for lower electronic states (95 atoms): 216 s on 8 vCPUs (AMD EPYC 9755).", "HSE06 single points in our DFT code, with a search for lower electronic states (95 atoms): 73 s on one H100."]}